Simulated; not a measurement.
{"material": "amorphous SiO₂/largely crystalline HfO₂ with an oxide layer of 50% Dy and 50% Po", "family": "dipole layers between amorphous silica and largely crystalline hafnia", "design": {"dopant": "Dy", "codopant": "Po", "share": 50}, "added_cations_1e14_per_cm2": {"Dy": 3.63, "Po": 3.63}, "method": "Learned potentials made this structure. NEP89 quenched the two films, and PET-MAD relaxed them, and then, with every mass set to 25 u, melted the middle of the stack at 5000 K, held it at 3200 K for 4.5 ps, cooled it to 1400 K in 9 ps and then to 100 K, and relaxed it. r²SCAN in our DFT code at 500 eV (PAW, Γ point, dipole correction) then relaxed it for up to 12 steps, towards 0.12 eV/Å. Atoms tagged 0 stayed where the potentials put them, and those tagged 2 moved as one body. The undoped stacks' and crystalline oxides' values were calculated beforehand in our DFT code, with the same PAW files. A threshold shift is the vacuum step of a blank, which is the same stack with a layer of HfO₂, less this stack's. The learned potential is poor for open 4f shells, so it melted Y in place of Dy, and only the DFT relaxation tells the two apart. There Dy is trivalent, with its 4f electrons held in the core, so their levels are left out of the gap.", "check_against_measurements": "This method missed its check: for six elements, differences between mean shifts were 0.32 V off, where 0.25 was allowed and predicting no change gives 0.44. That supports a large change's direction, and not its size. The other quantities are unchecked. Measured with Dy alone, in other stacks: about −0.25 V from a 1 nm cap, of which an unknown share reached the interface (Van Elshocht et al., Journal of Vacuum Science and Technology B 27, 209, 2009). No measured shift was compared for Po.", "limits": "There is no silicon channel, gate metal or fixed charge, and the layer was put at the interface by hand. The potentials have no explicit long-range electrostatics. PET-MAD's energies favour large dipoles more than r²SCAN's do, so it probably exaggerates differences between layers. The slab's free faces can set its gap. The melt's height is fixed by an assumed volume for each oxide, which the added thickness mostly repeats.", "note": "This is one small glass. Its step scatters from glass to glass by 0.6 to 1.2 V, depending on the layer, so only the mean of many is a prediction. A state's shares are as our DFT code divides it among the atoms, and another division would give other shares.", "caution": "Some of these results are doubtful; see the notes after them.", "zero_of_the_shifts": "The blank only adds HfO₂ to HfO₂, which should shift nothing, yet its vacuum step lies 0.26 ± 0.05 V from that of the stack with no layer, for an unknown cause. So the zero of these shifts is unsure by about that much, and those from the blank were mostly more negative than the measured ones.", "threshold_shift_of_all_cells_V": {"mean": -0.681, "standard_error": 0.073, "cells": 126, "mean_from_the_stack_with_no_layer": -0.402}, "r2SCAN": {"vacuum_step_hafnia_less_silica_eV": -1.065, "slab_gap_eV": 3.018, "highest_filled_state_shares": {"O": 0.96, "Si": 0.02, "Hf": 0.01, "Dy": 0.01, "Po": 0.0}, "lowest_empty_state_shares": {"O": 0.47, "Si": 0.05, "Hf": 0.0, "Dy": 0.0, "Po": 0.47}, "threshold_shift_V": -0.23, "largest_force_left_eV_per_angstrom": 0.095, "dopants": {"Dy": {"effective_coordination_number": 5.01, "oxygen_bond_angstrom": 2.225, "share_of_its_oxygens_on_Si": 0.55, "share_of_its_oxygens_on_Hf": 0.75}, "Po": {"effective_coordination_number": 3.4, "oxygen_bond_angstrom": 2.071, "share_of_its_oxygens_on_Si": 0.53, "share_of_its_oxygens_on_Hf": 0.47}}, "Si_O_Si_bridges": 35, "oxygens_on_one_Si": 26, "O_O_bonds": 0}, "structure_from_the_learned_potentials": {"cell_angstrom": [10.5, 10.5, 29.0], "elements": "O O Si O O O O Si O O O Si O O O Si O Si Si O O O O O O O Si O Si Si O O O Si O O Si O Si O Si O O O O Si O O Si O Si O O O O Si O O Si O O Si Si O O Si Si O Si Si O O O O Hf O O O O O O O O O Hf Hf O Hf Hf O O Hf O Hf O O O Hf O Hf Hf O O O O O O Hf Hf O O O Hf Hf O O Hf O Hf O O Hf O O O Hf O O O O Hf Hf O Hf O O O Hf O O O O Hf Hf O Dy O Po O O Dy Dy Dy O Po O O O O O Po O O O Po O", "tags": "1000100110000110010010110010011010101111100110011111001110000100111100112212111222122212111221121121212122212211121212112222122111122211211121211111111111111111111111", "positions_angstrom": [[6.408, 9.03, 9.733], [10.329, 9.98, 5.294], [3.38, 1.358, 5.997], [6.757, 5.049, 8.191], [0.739, 9.511, 9.783], [6.169, 8.656, 5.494], [4.841, 9.188, 7.676], [5.32, 8.825, 15.742], [5.194, 5.666, 12.706], [3.032, 5.545, 5.069], [8.821, 7.913, 5.37], [7.364, 7.682, 6.037], [7.902, 3.769, 6.222], [8.628, 7.637, 10.251], [2.999, 2.036, 10.034], [0.332, 0.782, 6.112], [10.494, 8.426, 7.402], [4.202, 2.072, 8.964], [10.331, 9.633, 8.491], [9.469, 2.91, 8.218], [2.011, 7.707, 14.085], [4.723, 3.605, 8.818], [5.036, 5.848, 10.069], [5.329, 0.925, 9.253], [10.488, 4.592, 6.514], [1.016, 7.548, 5.103], [9.298, 3.442, 13.269], [3.54, 8.05, 5.731], [9.413, 3.357, 6.658], [4.239, 6.073, 11.46], [1.868, 9.48, 11.994], [0.295, 0.471, 7.716], [0.321, 3.214, 13.849], [10.304, 8.426, 5.772], [4.009, 9.728, 15.72], [1.853, 0.997, 5.677], [0.596, 10.164, 11.272], [5.21, 7.394, 14.967], [3.71, 1.194, 13.623], [4.966, 1.79, 14.453], [3.439, 9.234, 11.736], [9.912, 2.078, 5.79], [6.963, 6.157, 5.734], [7.046, 3.992, 10.416], [9.642, 3.897, 11.661], [3.625, 4.202, 5.835], [1.872, 6.428, 7.234], [10.015, 7.089, 17.168], [7.799, 8.508, 9.1], [6.293, 6.635, 19.2], [5.868, 4.574, 9.465], [7.754, 7.835, 12.728], [3.558, 1.579, 7.604], [3.666, 2.724, 5.145], [4.149, 0.366, 18.222], [5.092, 9.798, 9.177], [3.884, 7.654, 11.915], [4.324, 0.111, 5.53], [2.386, 6.914, 5.751], [5.187, 4.408, 6.202], [7.48, 7.823, 7.637], [9.05, 8.1, 11.848], [4.714, 9.126, 6.075], [2.556, 3.998, 7.058], [0.675, 1.28, 11.372], [0.438, 7.459, 14.027], [9.691, 1.363, 17.092], [3.864, 9.521, 10.192], [6.7, 4.818, 6.58], [1.29, 4.928, 7.47], [9.643, 9.638, 11.809], [8.753, 9.785, 8.821], [6.403, 5.556, 23.867], [1.153, 8.31, 22.106], [2.681, 0.386, 16.651], [1.145, 5.582, 21.915], [9.515, 6.96, 19.914], [3.039, 2.389, 16.822], [8.328, 2.192, 13.414], [4.657, 8.312, 22.094], [4.656, 0.337, 21.909], [6.404, 0.306, 23.862], [3.086, 4.299, 15.112], [2.901, 5.558, 23.861], [9.906, 9.43, 22.404], [8.151, 1.593, 23.499], [3.581, 6.996, 19.653], [8.152, 6.842, 23.496], [0.982, 3.9, 19.085], [6.339, 2.454, 16.569], [10.296, 7.242, 12.504], [4.653, 1.595, 23.493], [4.652, 3.061, 22.104], [4.533, 5.362, 19.654], [6.468, 9.408, 20.307], [9.903, 7.995, 23.931], [8.87, 2.765, 17.145], [8.163, 10.218, 19.642], [6.401, 7.997, 23.918], [9.53, 5.316, 16.128], [4.653, 6.847, 23.488], [0.678, 1.434, 16.448], [6.401, 2.747, 23.928], [7.201, 1.4, 19.282], [1.149, 3.058, 22.103], [9.9, 5.553, 23.867], [8.159, 8.307, 22.106], [8.02, 5.717, 19.82], [9.898, 4.177, 22.396], [9.9, 2.745, 23.924], [7.881, 6.854, 15.807], [9.782, 4.18, 20.034], [1.089, 0.088, 19.683], [2.9, 4.178, 22.396], [9.994, 9.547, 20.33], [2.906, 7.997, 23.918], [7.153, 3.018, 18.297], [9.906, 0.305, 23.875], [4.649, 3.574, 16.33], [6.742, 9.535, 15.324], [2.9, 2.746, 23.923], [2.906, 9.43, 22.393], [8.158, 0.331, 21.918], [4.654, 5.582, 21.911], [4.551, 5.307, 17.565], [1.151, 1.594, 23.495], [2.907, 0.306, 23.86], [2.419, 1.11, 14.643], [3.252, 2.441, 12.653], [4.97, 3.156, 18.527], [1.554, 3.024, 15.415], [6.403, 4.178, 22.398], [8.149, 3.054, 22.104], [1.15, 6.844, 23.495], [1.854, 1.934, 19.279], [5.525, 8.263, 17.277], [8.15, 5.581, 21.914], [6.231, 6.329, 17.021], [6.563, 4.24, 20.196], [2.837, 9.758, 20.293], [1.148, 0.335, 21.914], [1.546, 9.78, 17.878], [6.41, 9.43, 22.393], [8.623, 8.798, 16.143], [2.889, 5.228, 11.746], [4.671, 8.767, 19.324], [8.3, 9.039, 18.071], [3.989, 1.784, 19.719], [8.641, 4.632, 14.247], [5.935, 4.952, 15.509], [3.461, 6.215, 14.117], [7.081, 1.278, 14.866], [6.971, 6.158, 13.795], [0.557, 4.101, 16.938], [1.852, 3.046, 11.347], [1.474, 5.716, 18.73], [0.269, 6.022, 14.826], [4.12, 10.327, 12.778], [9.85, 0.896, 18.651], [10.068, 8.595, 14.807], [9.133, 4.412, 9.697], [2.953, 4.052, 20.172], [8.812, 0.385, 16.135], [7.856, 5.078, 17.821], [0.602, 7.491, 18.844], [0.811, 4.702, 9.034]]}, "structure_after_r2SCAN": {"cell_angstrom": [10.5, 10.5, 29.0], "elements": "O O Si O O O O Si O O O Si O O O Si O Si Si O O O O O O O Si O Si Si O O O Si O O Si O Si O Si O O O O Si O O Si O Si O O O O Si O O Si O O Si Si O O Si Si O Si Si O O O O Hf O O O O O O O O O Hf Hf O Hf Hf O O Hf O Hf O O O Hf O Hf Hf O O O O O O Hf Hf O O O Hf Hf O O Hf O Hf O O Hf O O O Hf O O O O Hf Hf O Hf O O O Hf O O O O Hf Hf O Dy O Po O O Dy Dy Dy O Po O O O O O Po O O O Po O", "tags": "1000100110000110010010110010011010101111100110011111001110000100111100112212111222122212111221121121212122212211121212112222122111122211211121211111111111111111111111", "positions_angstrom": [[6.414, 9.025, 9.738], [10.329, 9.98, 5.294], [3.38, 1.358, 5.997], [6.757, 5.049, 8.191], [0.749, 9.38, 9.754], [6.169, 8.656, 5.494], [4.841, 9.188, 7.676], [5.367, 8.256, 15.518], [5.178, 5.369, 12.478], [3.032, 5.545, 5.069], [8.821, 7.913, 5.37], [7.364, 7.682, 6.037], [7.902, 3.769, 6.222], [8.601, 7.504, 10.17], [2.945, 2.032, 9.961], [0.332, 0.782, 6.112], [10.494, 8.426, 7.402], [4.194, 2.067, 8.964], [10.331, 9.633, 8.491], [9.469, 2.91, 8.218], [2.097, 7.109, 13.918], [4.723, 3.605, 8.818], [4.955, 5.842, 9.934], [5.305, 0.904, 9.285], [10.488, 4.592, 6.514], [1.016, 7.548, 5.103], [9.311, 2.898, 13.035], [3.54, 8.05, 5.731], [9.413, 3.357, 6.658], [4.163, 5.914, 11.339], [1.905, 9.249, 11.979], [0.295, 0.471, 7.716], [0.356, 2.711, 13.593], [10.304, 8.426, 5.772], [4.054, 9.143, 15.413], [1.853, 0.997, 5.677], [0.616, 9.932, 11.279], [5.308, 6.806, 14.779], [3.753, 0.849, 13.451], [4.987, 1.416, 14.337], [3.456, 9.014, 11.613], [9.912, 2.078, 5.79], [6.963, 6.157, 5.734], [7.042, 4.085, 10.452], [9.631, 3.476, 11.453], [3.625, 4.202, 5.835], [1.872, 6.428, 7.234], [10.156, 6.425, 16.895], [7.796, 8.482, 9.101], [6.287, 5.956, 18.941], [5.861, 4.583, 9.456], [7.872, 7.423, 12.696], [3.558, 1.579, 7.604], [3.666, 2.724, 5.145], [4.19, -0.318, 17.921], [5.089, 9.776, 9.171], [3.897, 7.47, 11.769], [4.324, 0.111, 5.53], [2.386, 6.914, 5.751], [5.187, 4.408, 6.202], [7.48, 7.823, 7.637], [9.112, 7.801, 11.772], [4.714, 9.126, 6.075], [2.556, 3.998, 7.058], [0.687, 1.039, 11.348], [0.525, 6.921, 13.782], [9.75, 0.705, 16.857], [3.812, 9.413, 10.083], [6.7, 4.818, 6.58], [1.29, 4.928, 7.47], [9.694, 9.339, 11.83], [8.761, 9.763, 8.867], [6.478, 4.727, 23.518], [1.228, 7.481, 21.757], [2.716, -0.25, 16.404], [1.22, 4.753, 21.566], [9.65, 6.148, 19.595], [3.074, 1.79, 16.604], [8.389, 1.611, 13.122], [4.732, 7.483, 21.745], [4.731, -0.492, 21.56], [6.479, -0.523, 23.513], [3.104, 3.692, 14.905], [2.976, 4.728, 23.512], [9.981, 8.601, 22.055], [8.226, 0.764, 23.15], [3.584, 6.287, 19.332], [8.227, 6.013, 23.147], [1.025, 3.122, 18.743], [6.518, 1.907, 16.269], [10.39, 6.862, 12.225], [4.728, 0.766, 23.144], [4.727, 2.232, 21.755], [4.55, 4.673, 19.325], [6.574, 8.613, 19.977], [9.978, 7.166, 23.582], [8.996, 2.12, 17.015], [8.229, 9.494, 19.331], [6.476, 7.168, 23.569], [9.574, 4.76, 15.862], [4.728, 6.018, 23.139], [0.736, 0.811, 16.227], [6.476, 1.918, 23.579], [7.191, 0.644, 18.936], [1.224, 2.229, 21.754], [9.975, 4.724, 23.518], [8.234, 7.478, 21.757], [8.036, 5.079, 19.513], [9.973, 3.348, 22.047], [9.975, 1.916, 23.575], [7.925, 6.262, 15.527], [9.861, 3.378, 19.71], [1.157, -0.662, 19.386], [2.975, 3.349, 22.047], [10.072, 8.74, 19.974], [2.981, 7.167, 23.568], [7.255, 2.343, 18.076], [9.981, -0.525, 23.526], [4.74, 2.904, 16.023], [6.768, 8.988, 15.093], [2.976, 1.917, 23.574], [2.981, 8.6, 22.043], [8.234, -0.498, 21.569], [4.729, 4.753, 21.562], [4.594, 4.676, 17.252], [1.226, 0.764, 23.146], [2.982, -0.524, 23.511], [2.462, 0.582, 14.411], [3.27, 2.127, 12.56], [5.053, 2.482, 18.206], [1.589, 2.431, 15.194], [6.478, 3.349, 22.049], [8.224, 2.224, 21.755], [1.225, 6.015, 23.146], [1.94, 1.169, 18.981], [5.568, 7.666, 17.04], [8.225, 4.752, 21.565], [6.251, 5.709, 16.714], [6.683, 3.498, 19.853], [2.862, 8.942, 19.962], [1.224, -0.494, 21.565], [1.606, 9.056, 17.561], [6.485, 8.601, 22.044], [8.656, 8.204, 15.824], [2.858, 5.012, 11.677], [4.717, 8.074, 19.06], [8.364, 8.34, 17.744], [4.071, 1.116, 19.372], [8.617, 4.036, 14.009], [5.912, 4.376, 15.157], [3.548, 5.602, 14.017], [7.132, 0.697, 14.586], [7.023, 5.602, 13.512], [0.559, 3.501, 16.61], [1.809, 2.816, 11.381], [1.563, 4.926, 18.435], [0.231, 5.456, 14.464], [4.26, 10.052, 12.602], [9.907, 0.168, 18.391], [10.182, 8.056, 14.589], [9.169, 4.377, 9.68], [3.042, 3.265, 19.841], [8.852, -0.198, 15.847], [7.902, 4.472, 17.506], [0.749, 6.715, 18.585], [0.778, 4.716, 9.021]]}, "notes_on_the_results": {"known_limit": "Where our DFT code holds a lanthanide's 4f shell in the core, it uses pslibrary's PAW files with an added f projector. That projector was set by agreement with VASP, so a repeat in VASP isn't wholly independent. "}, "run_times": ["melt and quench of 2 cells with the learned potential PET-MAD, 64 runs (166 atoms): 2,064 to 7,037 s each on 4 vCPUs (AMD EPYC, Intel Xeon).", "r²SCAN relaxation in our DFT code, 128 runs (166 atoms): 518 to 2,985 s each on 16 vCPUs (AMD EPYC, Intel Xeon).", "HSE06 single point in our DFT code, 4 runs (166 atoms): 875 to 1,582 s each on 16 vCPUs (AMD EPYC, Intel Xeon)."]}